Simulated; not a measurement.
{"formula": "BaY2Si2O7F2", "space_group": "P-1", "property": "band gap", "method": {"name": "HSE06, without phonons or spin–orbit coupling, but for the values that name the coupling", "program": "dft"}, "notes": ["Coordinates of k are in the reciprocal axes of the conventional cell."], "structure": {"cell": {"a": 5.168, "b": 6.842, "c": 11.744, "alpha": 92.96, "beta": 102.14, "gamma": 111.48}, "sites": [["Ba", "2i", 0.094, 0.3803, 0.2497], ["Y", "2i", 0.1729, 0.2017, 0.624], ["Y", "2i", 0.3166, 0.1948, 0.9559], ["Si", "2i", 0.2722, 0.9321, 0.218], ["Si", "2i", 0.372, 0.7516, 0.5656], ["O", "2i", 0.0215, 0.2737, 0.7909], ["O", "2i", 0.1272, 0.8534, 0.5558], ["O", "2i", 0.1722, 0.0587, 0.1168], ["O", "2i", 0.2942, 0.554, 0.6399], ["O", "2i", 0.3171, 0.0689, 0.3476], ["O", "2i", 0.4253, 0.7027, 0.4395], ["O", "2i", 0.448, 0.1183, 0.7846], ["F", "2i", 0.2862, 0.8261, 0.9457], ["F", "2i", 0.346, 0.4817, 0.0705]], "relaxed_in": "r²SCAN", "starting_structure": "a measured one from the Crystallography Open Database"}, "values": {"band_gap_eV": 6.93, "gap_type": "direct", "valence_top_at": "Γ", "conduction_bottom_at": "Γ", "least_direct_gap_eV": 6.93, "band_gap_with_spin_orbit_eV": 6.93}, "ground_state": {"method": "r²SCAN", "program": "dft", "energy_above_hull_meV_per_atom": 0, "band_gap_eV": 5.86, "magnetic_order": "none"}, "notes_on_the_results": {"notes": ["The valence bands are as high at the zone-boundary point k = (0, 0, 0.5), to within 0.01 eV.", "Spin–orbit coupling doesn't change the gap in r²SCAN on this structure, and so is taken not to change HSE06's."], "on_the_method": {"known_error": "In our tests on 19 crystals other than halides to which it gave over 6 eV, HSE06 missed the measured gap, mostly an edge of absorption, by 0.65 eV on average, and was usually too narrow."}}, "run_times": {"this_property": ["HSE06 single point with band energies (28 atoms, 18 k-points, bands at 1 k-point): 25 s on 16 vCPUs (AMD EPYC).", "r²SCAN+SOC single point with band energies (28 atoms, 30 k-points, with a search for the band edges over many further k-points): 25 s on 16 vCPUs (AMD EPYC).", "Together these used 13 vCPU-minutes.", "Of these, the runs added for a study of the band edges with spin–orbit coupling (methods run: r²SCAN+SOC) used 6.7 vCPU-minutes.", "A calculation may also rest on runs that weren't added for it."]}}